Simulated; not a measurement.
{"formula": "Mn2Nb3VO12", "space_group": "Pc", "property": "effective masses", "method": {"name": "r²SCAN+U without spin–orbit coupling or phonons, as the bare bands' conductivity masses, averaged over each edge's carriers at 300 K", "program": "The DFT code and BoltzTraP2 26.3.1"}, "notes": ["A carrier's mass is the harmonic mean over directions.", "The distance to the next band is the least at one k-point, among the states within 0.1 eV of the edge.", "A density-of-states mass is that of one band with both spins which would hold as many carriers.", "The moments are held in their order, which a real crystal may have lost at 300 K. Another order, even of nearly the same energy, can halve or double a heavy mass.", "Values are capped at 50 mₑ. A heavier mass is only rough, and the interpolation's noise can make it far too light.", "These masses can depend strongly on the U, and with the same U two codes differed by a quarter in one of our tests. Real carriers in such a crystal may hop as small polarons, which are left out.", "Coordinates of k are in the reciprocal axes of the conventional cell.", "The remaining notes are on the crystal's structure and ground state.", "In our tests on oxides of divalent Mn or Ni, the gap in r²SCAN with a U was mostly too narrow, by up to 1.8 eV.", "r²SCAN+U can choose the wrong magnetic order, or give one to a crystal that really has none."], "caution": "Some of these results are doubtful; see the notes after them.", "values": {"electron_mass_mₑ": 9.9, "electron_masses_by_direction_mₑ": {"at 2° from [10−1]": 4.3, "at 10° from [101]": 14, "along b": "over 50"}, "electron_density_of_states_mass_mₑ": 7.7, "effective_density_of_conduction_states_at_300_K_per_cm3": 5.3e+20, "conduction_bottom_at": "near k = (0.24, 0.43, −0.47)", "distance_to_the_next_conduction_band_of_its_spin_eV": 0.0, "distance_to_the_conduction_bottom_of_the_other_spin_eV": 0.26, "hole_mass_mₑ": 10, "hole_masses_by_direction_mₑ": {"at 9° from a": 6.4, "along b": 14, "at 9° from the normal to the ab plane": 15}, "hole_density_of_states_mass_mₑ": 8.1, "effective_density_of_valence_states_at_300_K_per_cm3": 5.7e+20, "valence_top_at": "near k = (0.36, 0, −0.26)", "distance_to_the_next_valence_band_of_its_spin_eV": 0.0, "distance_to_the_valence_top_of_the_other_spin_eV": 1.45}, "structure": {"cell": {"a": 5.011, "b": 14.291, "c": 5.754, "beta": 90.25}, "sites": [["Mn", "2a", 0, 0.2442, 0], ["Mn", "2a", 0.4949, 0.2437, 0.6364], ["Nb", "2a", 0.0051, 0.4104, 0.5025], ["Nb", "2a", 0.4891, 0.0834, 0.1425], ["Nb", "2a", 0.5058, 0.41, 0.1309], ["V", "2a", 0.9855, 0.0877, 0.5018], ["O", "2a", 0.1466, -0.0003, 0.1713], ["O", "2a", 0.1542, 0.3284, 0.703], ["O", "2a", 0.1849, 0.3464, 0.2186], ["O", "2a", 0.2844, 0.1472, 0.4174], ["O", "2a", 0.3314, 0.4948, 0.442], ["O", "2a", 0.3498, 0.1663, 0.9356], ["O", "2a", 0.6563, 0.3283, 0.9308], ["O", "2a", 0.6608, 0.0093, 0.4513], ["O", "2a", 0.6838, 0.3458, 0.4175], ["O", "2a", 0.8067, 0.1495, 0.2257], ["O", "2a", 0.8315, 0.4943, 0.1925], ["O", "2a", 0.851, 0.1611, 0.6928]], "relaxed_in": "r²SCAN+U (U = 1.7 eV on Mn and 1 eV on V)", "starting_structure": "a calculated one from the Open Quantum Materials Database"}, "ground_state": {"method": "r²SCAN+U", "program": "dft", "energy_above_hull_meV_per_atom": 8, "magnetic_order": "ferromagnetic", "kind_of_order_is_decided_in_this_method": false}, "notes_on_the_results": {"notes": ["Electrons, whose edge lies at a point near k = (0.24, 0.43, −0.47): 4.31 mₑ at 2° from [10−1], 14.2 at 10° from [101] and over 1400 along b, with a harmonic mean of 9.91. Their density-of-states mass, that of one band with both spins which would hold as many carriers as all their valleys do, is 7.69 mₑ. At the edge's own wavevector, the next band of its spin lies 0.11 eV higher. Among the states within 0.1 eV of the edge, that vertical distance falls to zero. The other spin's edge lies about 0.26 eV higher.", "The remaining notes are on the crystal's structure and ground state.", "The magnetic order is undecided, since the lowest states are too close to rank with confidence.", "The gap depends on the order: in r²SCAN+U and on the same k-points, another state, with opposed spins and no net moment, has a gap that is 0.20 eV wider."], "on_the_method": {"known_error": "We have no test on magnets or on bands as narrow as its electrons' and holes', whose masses depend strongly on the functional and the U, and whose real carriers often hop as small polarons."}}, "run_times": {"this_property": ["r²SCAN+U single point with band energies, 9 runs (36 atoms, 96 k-points, spin-polarised): from 44 s (bands at 2 k-points) to 4.1 min (bands at 160 k-points) on 16 vCPUs, summing to 24 min.", "BoltzTraP2, band interpolation and Boltzmann transport (36 atoms, 15 bands, 487 irreducible k-points): 9 s on 4 vCPUs (AMD EPYC).", "Together these used 6.4 vCPU-hours."]}}